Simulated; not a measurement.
{"formula": "Ga3AlP4", "space_group": "I-42m", "property": "surface energy and band edges", "of": {"face": "(1 0 2)", "termination": "Ga3AlP4, with Ga3AlP4 at 1.93 Å beneath it as cut"}, "method": {"name": "r²SCAN on a slab, with HSE06 for the band edges that are marked so", "program": "dft", "known_error": "In our tests on ten faces, ionisation energies were on average 0.4 eV off in HSE06 and 0.8 in r²SCAN, and up to 1.1 and 1.7 too low (MgO), and seven faces' affinities 0.3 and 0.4 eV off on average, and up to 0.9 and 1.2; the surface energy is untested."}, "notes": ["The band edges are the crystal's own, and leave out the face's states in the gap.", "The cut breaks 7.1 Ga–P (2.36 Å) and 2.4 Al–P (2.37 Å) bonds per nm², for the two new faces together.", "The slab is bare and stoichiometric. A learned potential (PET-OMat) chose its cut and starting positions, from which r²SCAN relaxed it, with its middle held. A reconstruction may have been missed.", "The remaining notes are on the crystal's structure and ground state.", "The gap in r²SCAN is typically 20 to 30% too narrow, by our tests."], "values": {"surface_energy_J_per_m2": 0.95, "ionisation_energy_eV": 5.64, "electron_affinity_eV": 3.75, "ionisation_energy_hse06_eV": 5.88, "electron_affinity_hse06_eV": 3.6, "gap_at_face_eV": 1.39, "empty_surface_states_below_conduction_bottom_eV": 0.5, "tensile_surface_stress_averaged_over_directions_N_per_m": 0.6, "outer_atoms_move_out_from_slab_middle_A": {"P": 0.19, "Ga": -0.42, "Al": -0.41}}, "structure": {"cell": {"a": 5.459, "c": 10.918}, "sites": [["Ga", "2a", 0, 0, 0], ["Ga", "4d", 0, 0.5, 0.25], ["Al", "2b", 0, 0, 0.5], ["P", "8i", 0.2503, 0.2503, 0.375]], "relaxed_in": "r²SCAN", "starting_structure": "a calculated one from the Alexandria database", "slab": {"atoms": 72, "thickness_A": 17.4, "surface_cell": {"a": 5.46, "b": 15.44, "gamma": 90.0}}}, "ground_state": {"method": "r²SCAN", "program": "dft", "energy_above_hull_meV_per_atom": 3, "magnetic_order": "none"}, "run_times": {"this_property": ["The learned potential PET-OMat, first guess at the structure, which DFT may not use (8 atoms): 8 s on 4 vCPUs (AMD EPYC).", "The learned potential PET-OMat, screening and relaxations of candidate slabs, 3 runs (at most 128 atoms): from 36 s (1 face) to 3.3 min (13 faces) on 16 vCPUs, summing to 4.5 min.", "r²SCAN single point, 3 runs (cell with vacuum): from 13 s (40 atoms, 9 k-points) to 50 s (72 atoms, 8 k-points) on 16 vCPUs (AMD EPYC), summing to 78 s.", "r²SCAN single point, 10 runs: from 10 s (8 atoms, 63 k-points) to 1.7 min (48 atoms, 8 k-points, cell with vacuum) on 4 vCPUs, summing to 4.1 min.", "r²SCAN relaxation in a fixed cell, 6 runs (cell with vacuum): from 7 s (24 atoms, 9 k-points, 4 steps) to 43 s (72 atoms, 6 k-points, 6 steps) on 16 vCPUs (AMD EPYC), summing to 1.8 min.", "r²SCAN single point with band energies, 3 runs (cell with vacuum): from 28 s (32 atoms, 16 k-points, bands at 28 k-points) to 1.7 min (72 atoms, 8 k-points, bands at 18 k-points) on 16 vCPUs (AMD EPYC), summing to 2.6 min.", "r²SCAN single point with band energies (8 atoms, 75 k-points, bands at 1 k-point): 3 s on 4 vCPUs (AMD EPYC).", "HSE06 single point with band energies (8 atoms, 75 k-points, bands at 3 k-points): 17 s on 16 vCPUs (AMD EPYC).", "HSE06 single point, 3 runs (cell with vacuum): from 82 s (24 atoms, 4 k-points) to 4.3 min (48 atoms, 3 k-points) on 16 vCPUs (AMD EPYC), summing to 8.4 min.", "Together these used 5.3 vCPU-hours.", "These runs were for 3 cuts of its faces together."]}}